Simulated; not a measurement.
{"formula": "Ru2Si3", "space_group": "Pbcn", "property": "self-trapping of a carrier as a small polaron", "of": {"carrier": "electron"}, "method": {"name": "r²SCAN supercell at one k-point, searched from several distortions in PBEsol, with the carrier's self-interaction avoided by taking its energy from an orbital of the distorted, neutral cell and its forces from a run with a twentieth of it", "program": "VASP 6.6.1, with our DFT code for the permittivities", "known_error": "In 34 cases in oxides and halides, of which only three were free holes, it agreed with measurement on whether a carrier traps itself."}, "notes": ["A starting distortion around a single atom was calculated for Ru, and for no other element.", "Only a few of the crystal's bonds and sites were distorted, so a trap elsewhere isn't ruled out.", "The remaining notes are on the crystal's structure and ground state.", "In an intermetallic compound, boride, carbide or silicide of a transition metal, the gap in r²SCAN can be too wide as well as too narrow."], "caution": "The crystal's structure or ground state is in some doubt; see the notes after the results.", "structure": {"cell": {"a": 11.084, "b": 8.946, "c": 5.536}, "sites": [["Ru", "4c", 0, 0.0399, 0.25], ["Ru", "4c", 0, 0.5761, 0.25], ["Ru", "8d", 0.2456, 0.1877, 0.2372], ["Si", "8d", 0.0739, 0.2062, 0.9428], ["Si", "8d", 0.1328, 0.3972, 0.3964], ["Si", "8d", 0.1792, 0.0631, 0.5869]], "relaxed_in": "r²SCAN", "starting_structure": "a calculated one from the Materials Project"}, "values": {"trapping_energy_eV": 0.0}, "ground_state": {"method": "r²SCAN", "program": "our DFT code", "energy_above_hull_meV_per_atom": 0, "magnetic_order": "none"}, "notes_on_the_results": {"notes": ["The supercell has 80 atoms, and its images lie 10.5 Å apart. In that cell, at one mean-value k-point, away from Γ, VASP relaxed five starting distortions with PBEsol, in which none bound the electron, and then the likeliest of them with r²SCAN. In r²SCAN, at that k-point, the undistorted cell's lowest empty orbital is 83% on Ru and 17% on Si, counting only what lies within spheres about the atoms, which would miss much of it if it is s-like.", "No self-trapped electron was found. From the likeliest starting structure it spread too far to count as localised in both functionals, even when the forces that it exerts on the atoms were artificially increased. So the trapping energy is given as 0. A large polaron, wider than the cell, isn't ruled out.", "The remaining notes are on the crystal's structure and ground state.", "Learned potentials relaxed some other structures of this formula and put them higher, and DFT didn't calculate them, so one may still be lower."]}, "run_times": {"this_property": ["Our DFT code, r²SCAN single point (40 atoms, 16 k-points): 28 s on 4 vCPUs (AMD EPYC).", "Our DFT code, r²SCAN DFPT Γ-point phonons, permittivity and Born charges with their ground state (40 atoms, 90 k-points, further k-points of its own for the field's response): 9.1 min on 16 vCPUs (AMD EPYC)."]}}